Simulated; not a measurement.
{"title": "Electromigration barriers: the Al adatom on Al3Li(100)", "crystal": {"formula": "Al3Li", "structure": "L12", "space group": "Pm-3m (221)", "r²SCAN conventional cell's edges in Å, and its angles": [4.001, 4.001, 4.001, 90.0, 90.0, 90.0]}, "face": "A bare cut whose top atoms have shifted to the lowest form that was found within its own cell, 0.05 J/m² under the relaxed ideal cut in r²SCAN. The learned potentials PET-MAD and PET-OMat proposed such forms, and DFT relaxed their lowest few. Such a form can have a whole layer shifted, or two atoms exchanged. There was no search for a wider reconstruction or for segregation. It has Li outermost. The face was chosen before that search, among relaxed ideal cuts. Of this plane's 2 cuts this was the lowest in r²SCAN, at the exact composition. Those cuts are all between whole layers. A face with only part of its top layer wasn't among them, and can be lower.", "method": "Plane-wave PAW DFT, in a periodic slab of 160 atoms, 8.4 Å thick, with its lowest layers held, about 15 Å of vacuum and a dipole correction, at the perfect crystal's lattice at 0 K, with no spin–orbit coupling or zero-point energy. The learned potential PET-MAD proposed the starting structures, and gives none of the values. Structures and vibrations are r²SCAN's, without spin, with 0.25 eV of Gaussian smearing and k-points about 0.20 Å⁻¹ apart. Energies are single points on an interpolated mesh that is twice as fine, extrapolated from 0.15 eV of smearing to none, each with a search for lower electronic and magnetic states at 0.39 Å⁻¹. PBEsol and RPBE take those structures, scaled to their own volumes of the crystal. The smooth cutoff's middle is 360 eV in r²SCAN and 360 eV in the others. In our usual cell, of 80 sites, the defect came too near its own image, so the whole search was repeated in this wider one. The runs below include every cell's, and our tests of size began from the usual cells. The chemical potentials come from a bulk cell of 108 sites. The vibrations of form 2 were run separately, in 4 minutes on an H100, and aren't among its listed runs.", "lab_check": "This method missed its lab check. The main method differed from 11 measured barriers of a metal's own adatom, on faces of Al, Cu, Ir, Rh and W, by 22% on average (9 too high), and gave no value for 1 more. Our limit for passing is 20%. Vacancies, formation energies and compounds' faces are unchecked.", "our_tests": "In r²SCAN, on pure metals, larger slabs moved 47 defects' easiest barriers on average by 5% of their mean size (0.29 eV at most, and 8 by over 10%), their formation energies by 10% (0.22 eV, and 22), and 39 activation energies by 4% (0.28 eV, and 7). Denser k-points moved barriers and activation energies by under 1% on average, and δD's prefactor by up to twofold. Compounds' faces weren't tested so. A search can miss a lower form or route. ", "about": "As this defect travels it carries 1 Al atom with it. A migration barrier is the highest saddle of the lowest route found on which the defect advances without end, over the lowest form that has the same atoms, which needn't lie on that route. How much it carries depends on its number too, so the activation energy adds its formation energy, with atoms taken from or given to the bulk. That is an effective energy at 300 °C, with the chemical potentials that the bulk's single defects set at the exact composition. δD is its number per area in equilibrium, with its vibrations' entropy, times its diffusion coefficient and an atom's volume, on a terrace with no steps or thermal expansion. Neither δD nor the activation energy is given where it forms for under 0.15 eV in this slab, since a face with so cheap a defect wouldn't stay in this form. Rates are from classical harmonic transition-state theory, with the forms in equilibrium with each other, and are poor for barriers under about 0.15 eV. All methods use r²SCAN's vibrations of all the free atoms, in which any mode under 0.7 THz counts as that, but for a saddle's unstable one. Diffusion is that of a walk on the listed hops. A hop with no prefactor of its own takes that of r²SCAN's limiting one, and a form with no vibrations of its own takes the entropy of r²SCAN's lowest. The walk's count of parallel paths can be threefold off. The temperatures stand for a working chip, an accelerated test and the hottest step in making its wiring, at zero pressure. The current's force isn't calculated here. Lengths are in Å, volumes in Å³, charges in e and moments in μB. Bader charges are rough, and are left out where the program found their basins unstable. In r²SCAN the Al adatom on (100) rests at 0 K as Al on Li's site and Li adatom, which is 0.09 eV lower, and its barrier counts from there.", "search": {"about": "The potential tried the extra atom's hops, alone and in exchange with a neighbour. The defect could have at most two further misplaced atoms or empty sites, within about 5 Å, and no deeper than 1.6 Å. It sought no saddle over 7 eV. r²SCAN screened the likely hops by single points, and refined the lowest routes by climbing-image elastic bands.", "on the potential": {"forms": 4, "elastic bands": 36}, "in r²SCAN": {"single points": 13, "relaxations": 2, "elastic bands": 2}}, "effective formation energy of its lowest form, eV": {"r²SCAN": 0.23, "PBEsol": 0.2, "RPBE": 0.22, "spread": "0.03 eV, or 16% of their mean size"}, "supercell": [[16.0039, 0.0, 0.0], [0.0, 16.0039, 0.0], [0.0, 0.0, 23.0]], "top layers of the clean face, in r²SCAN": {"Li": {"mean Bader charge": 0.87}, "Al": {"mean Bader charge": -0.58}}, "forms, with energies over each method's lowest": [{"form": 1, "energy, eV": {"r²SCAN": 0.0, "PBEsol": 0.0, "RPBE": 0.0}, "in r²SCAN": {"parts": [{"part": "Al on Li's site", "site's depth under the top": 0.0, "neighbours": {"Al": "2 at 2.73, 1 at 2.79, 2 at 2.80, 2 at 2.83, 1 at 2.92", "Li": "1 at 2.73"}, "Bader charge": -0.14}, {"part": "Li adatom", "height over the top": 1.72, "straight beneath": "Al, 4.1 down", "neighbours": {"Al": "1 at 2.73, 2 at 2.83", "Li": "1 at 3.06"}, "Bader charge": 0.88}], "the parts' distances from each other, from an antisite's lattice site": [2.41], "structure": {"elements, in order": "Li16Al48Li32Al65", "positions": [[0.0, 0.0, 6.5], [0.0, 4.001, 6.5], [0.0, 8.0019, 6.5], [0.0, 12.0029, 6.5], [4.001, 0.0, 6.5], [4.001, 4.001, 6.5], [4.001, 8.0019, 6.5], [4.001, 12.0029, 6.5], [8.0019, 0.0, 6.5], [8.0019, 4.001, 6.5], [8.0019, 8.0019, 6.5], [8.0019, 12.0029, 6.5], [12.0029, 0.0, 6.5], [12.0029, 4.001, 6.5], [12.0029, 8.0019, 6.5], [12.0029, 12.0029, 6.5], [2.0005, 2.0005, 6.5], [2.0005, 0.0, 8.5005], [0.0, 2.0005, 8.5005], [2.0005, 6.0015, 6.5], [2.0005, 4.001, 8.5005], [0.0, 6.0015, 8.5005], [2.0005, 10.0024, 6.5], [2.0005, 8.0019, 8.5005], [0.0, 10.0024, 8.5005], [2.0005, 14.0034, 6.5], [2.0005, 12.0029, 8.5005], [0.0, 14.0034, 8.5005], [6.0015, 2.0005, 6.5], [6.0015, 0.0, 8.5005], [4.001, 2.0005, 8.5005], [6.0015, 6.0015, 6.5], [6.0015, 4.001, 8.5005], [4.001, 6.0015, 8.5005], [6.0015, 10.0024, 6.5], [6.0015, 8.0019, 8.5005], [4.001, 10.0024, 8.5005], [6.0015, 14.0034, 6.5], [6.0015, 12.0029, 8.5005], [4.001, 14.0034, 8.5005], [10.0024, 2.0005, 6.5], [10.0024, 0.0, 8.5005], [8.0019, 2.0005, 8.5005], [10.0024, 6.0015, 6.5], [10.0024, 4.001, 8.5005], [8.0019, 6.0015, 8.5005], [10.0024, 10.0024, 6.5], [10.0024, 8.0019, 8.5005], [8.0019, 10.0024, 8.5005], [10.0024, 14.0034, 6.5], [10.0024, 12.0029, 8.5005], [8.0019, 14.0034, 8.5005], [14.0034, 2.0005, 6.5], [14.0034, 0.0, 8.5005], [12.0029, 2.0005, 8.5005], [14.0034, 6.0015, 6.5], [14.0034, 4.001, 8.5005], [12.0029, 6.0015, 8.5005], [14.0034, 10.0024, 6.5], [14.0034, 8.0019, 8.5005], [12.0029, 10.0024, 8.5005], [14.0034, 14.0034, 6.5], [14.0034, 12.0029, 8.5005], [12.0029, 14.0034, 8.5005], [0.0062, 0.0009, 10.5163], [0.0063, 3.9996, 10.5199], [14.0036, 2.0389, 14.8526], [0.0032, 8.0029, 10.5232], [14.0036, 5.9973, 14.8568], [0.0077, 11.9987, 10.5127], [14.0038, 9.8857, 14.7417], [3.999, -0.0065, 10.5237], [2.0278, 13.9943, 14.8557], [4.0057, 4.0008, 10.5226], [1.9945, 1.9907, 14.8632], [4.0026, 8.0046, 10.5216], [2.0135, 5.9944, 14.8583], [3.9972, 12.0002, 10.5304], [1.9711, 10.0176, 14.8731], [8.0039, -0.0063, 10.5237], [6.0017, 14.0, 14.87], [7.9971, 4.0009, 10.5227], [6.0016, 1.9954, 14.8586], [8.0004, 8.0045, 10.5216], [6.0015, 6.0096, 14.8506], [8.0057, 12.0, 10.5304], [6.0017, 9.9921, 14.866], [11.997, 0.0011, 10.5165], [9.9757, 13.9945, 14.8551], [11.9967, 3.9995, 10.5198], [10.0079, 1.9912, 14.8625], [11.9997, 8.0028, 10.5232], [9.9896, 5.9944, 14.858], [11.9959, 11.9989, 10.513], [10.0322, 10.0177, 14.8732], [14.0053, 12.3136, 16.6104], [2.0062, 1.9998, 10.5645], [1.9876, -0.0094, 12.603], [-0.0001, 1.9892, 12.596], [4.0041, -0.0004, 14.4264], [2.0058, 5.9997, 10.5622], [2.0033, 3.9947, 12.5865], [0.0065, 5.9933, 12.5741], [4.0061, 3.9955, 14.4155], [1.998, 10.0093, 10.5749], [2.0035, 8.0038, 12.5813], [-0.0047, 10.0213, 12.6046], [3.9926, 8.0082, 14.4211], [2.0031, 13.9918, 10.5706], [1.9566, 12.002, 12.6517], [0.0073, 13.9925, 12.5626], [4.0095, 11.9915, 14.435], [6.0014, 1.994, 10.5636], [6.0015, -0.0064, 12.5861], [3.9987, 1.9925, 12.5872], [7.9994, -0.0005, 14.4261], [6.0014, 6.0045, 10.5661], [6.0012, 3.9986, 12.5782], [4.0033, 6.0029, 12.585], [7.9966, 3.9957, 14.4154], [6.0017, 10.0057, 10.5681], [6.0016, 8.0062, 12.5872], [3.9931, 10.0065, 12.5908], [8.0106, 8.0082, 14.4213], [6.0015, 13.9971, 10.562], [6.0017, 11.9989, 12.5935], [3.9937, 13.9955, 12.5988], [7.9941, 11.9917, 14.4349], [9.9966, 2.0, 10.5645], [10.0153, -0.0088, 12.6025], [8.0041, 1.9927, 12.5873], [12.03, -0.018, 14.4566], [9.9971, 5.9996, 10.5622], [9.9997, 3.9947, 12.5865], [7.9995, 6.0029, 12.5849], [11.9933, 4.0052, 14.4212], [10.005, 10.0093, 10.5751], [9.9996, 8.0037, 12.5813], [8.0102, 10.0064, 12.5909], [11.989, 7.9786, 14.4114], [9.9997, 13.9919, 10.5703], [10.047, 12.0022, 12.6517], [8.0096, 13.9957, 12.5988], [12.1211, 12.0344, 14.519], [14.0037, 2.0141, 10.5451], [14.0034, 0.0236, 12.5329], [12.0033, 1.9896, 12.5956], [-0.0277, -0.0185, 14.457], [14.0035, 5.9949, 10.5522], [14.0035, 3.9965, 12.5925], [11.9966, 5.993, 12.5742], [0.0099, 4.0055, 14.421], [14.0035, 9.9973, 10.5593], [14.0035, 7.989, 12.5789], [12.008, 10.0215, 12.6046], [0.0143, 7.9785, 14.4114], [14.0034, 14.0017, 10.5571], [14.0034, 12.0, 12.5334], [11.9957, 13.9929, 12.5624], [-0.1176, 12.034, 14.5186], [14.0032, 14.1054, 14.5504]]}}}, {"form": 2, "energy, eV": {"r²SCAN": 0.09, "PBEsol": 0.12, "RPBE": 0.1}, "in r²SCAN": {"parts": [{"part": "Al adatom", "height over the top": -0.1, "straight beneath": "no atom", "neighbours": {"Al": "1 at 2.66, 2 at 2.71, 2 at 2.81", "Li": "1 at 2.74, 2 at 3.00"}}], "dumbbell": "Al and Al share Al's site, 2.66 Å apart.", "other atoms far off any site, with that distance": [["Li", 1.59], ["Li", 1.59], ["Al", 1.37]], "its vibrations' entropy over form 1's, in k": 4.1, "its share of these defects at 300 °C": 0.83}}], "hops, with energies likewise": [{"hop": 1, "from form": 1, "to form": 1, "moves": ["Li goes 2.39 Å"], "saddle, eV": {"r²SCAN": 0.12, "PBEsol": 0.13, "RPBE": 0.14}}, {"hop": 2, "from form": 1, "to form": 2, "moves": ["Li goes 1.62 Å, from Li's site to off the sites", "Al goes 1.45 Å, from Li's site to off the sites", "Al goes 1.4 Å, from Al's site to off the sites", "Li goes 1.3 Å"], "saddle, eV": {"r²SCAN": 0.31, "PBEsol": 0.29, "RPBE": 0.27}, "r²SCAN Vineyard prefactor from form 1, THz": 280.0}], "directions": {"in any direction": {"the hops in one period of r²SCAN's route, each in some orientation and sense": [2, 2, 1], "limiting hop": {"r²SCAN": 2, "PBEsol": 2, "RPBE": 2}, "migration barrier, eV": {"r²SCAN": 0.31, "PBEsol": 0.29, "RPBE": 0.27, "spread": "0.04 eV, or 14% of their mean size"}, "each method's limiting saddle over the plain Al adatom on (100), eV": {"r²SCAN": 0.22, "PBEsol": 0.17, "RPBE": 0.17}, "activation energy, with its formation, eV": {"r²SCAN": 0.54, "PBEsol": 0.49, "RPBE": 0.49, "spread": "0.05 eV, or 11% of their mean size"}, "rates": {"r²SCAN unstable mode, i THz": 2.2, "r²SCAN Vineyard prefactor from form 1, in the fixed cell, THz": 280.0, "log10 of the passages over one such saddle each way, per second, over the number of defects in the lowest form": {"100 °C": {"r²SCAN": 10.3, "PBEsol": 10.5, "RPBE": 10.8, "spread": 0.5}, "300 °C": {"r²SCAN": 11.7, "PBEsol": 11.9, "RPBE": 12.1, "spread": 0.4}, "400 °C": {"r²SCAN": 12.1, "PBEsol": 12.3, "RPBE": 12.4, "spread": 0.3}}}, "log10 of the defect's own diffusion coefficient at 300 °C, in cm²/s": {"r²SCAN": -4.1, "PBEsol": -3.8, "RPBE": -3.7}, "log10 of δD, in cm³/s": {"100 °C": {"r²SCAN": -15.3, "PBEsol": -14.6, "RPBE": -14.6, "spread": 0.7}, "300 °C": {"r²SCAN": -12.8, "PBEsol": -12.3, "RPBE": -12.3, "spread": 0.5}, "400 °C": {"r²SCAN": -12.1, "PBEsol": -11.7, "RPBE": -11.7, "spread": 0.4}}, "limiting saddle, in r²SCAN": {"moving atoms": [{"element": "Li", "off the straight line": 0.14, "neighbours": {"Al": "1 at 2.68, 1 at 2.80, 1 at 2.84, 1 at 2.87, 1 at 3.32, 1 at 3.37"}, "Bader charge": 0.87}, {"element": "Al", "off the straight line": 0.16, "neighbours": {"Al": "1 at 2.64, 2 at 2.72, 1 at 2.74, 1 at 2.77", "Li": "1 at 2.74, 1 at 3.31, 1 at 3.34"}, "Bader charge": -0.21}, {"element": "Al", "off the straight line": 0.12, "neighbours": {"Al": "2 at 2.64, 1 at 2.68, 2 at 3.14, 1 at 3.21", "Li": "1 at 2.80, 1 at 2.87, 1 at 2.94"}, "Bader charge": -0.47}, {"element": "Li", "off the straight line": 0.1, "neighbours": {"Al": "1 at 2.72, 1 at 2.74, 1 at 2.89", "Li": "1 at 3.29"}, "Bader charge": 0.88}], "structure": {"elements, in order": "Li16Al48Li32Al65", "positions": [[0.0, 0.0, 6.5], [0.0, 4.001, 6.5], [0.0, 8.0019, 6.5], [0.0, 12.0029, 6.5], [4.001, 0.0, 6.5], [4.001, 4.001, 6.5], [4.001, 8.0019, 6.5], [4.001, 12.0029, 6.5], [8.0019, 0.0, 6.5], [8.0019, 4.001, 6.5], [8.0019, 8.0019, 6.5], [8.0019, 12.0029, 6.5], [12.0029, 0.0, 6.5], [12.0029, 4.001, 6.5], [12.0029, 8.0019, 6.5], [12.0029, 12.0029, 6.5], [2.0005, 2.0005, 6.5], [2.0005, 0.0, 8.5005], [0.0, 2.0005, 8.5005], [2.0005, 6.0015, 6.5], [2.0005, 4.001, 8.5005], [0.0, 6.0015, 8.5005], [2.0005, 10.0024, 6.5], [2.0005, 8.0019, 8.5005], [0.0, 10.0024, 8.5005], [2.0005, 14.0034, 6.5], [2.0005, 12.0029, 8.5005], [0.0, 14.0034, 8.5005], [6.0015, 2.0005, 6.5], [6.0015, 0.0, 8.5005], [4.001, 2.0005, 8.5005], [6.0015, 6.0015, 6.5], [6.0015, 4.001, 8.5005], [4.001, 6.0015, 8.5005], [6.0015, 10.0024, 6.5], [6.0015, 8.0019, 8.5005], [4.001, 10.0024, 8.5005], [6.0015, 14.0034, 6.5], [6.0015, 12.0029, 8.5005], [4.001, 14.0034, 8.5005], [10.0024, 2.0005, 6.5], [10.0024, 0.0, 8.5005], [8.0019, 2.0005, 8.5005], [10.0024, 6.0015, 6.5], [10.0024, 4.001, 8.5005], [8.0019, 6.0015, 8.5005], [10.0024, 10.0024, 6.5], [10.0024, 8.0019, 8.5005], [8.0019, 10.0024, 8.5005], [10.0024, 14.0034, 6.5], [10.0024, 12.0029, 8.5005], [8.0019, 14.0034, 8.5005], [14.0034, 2.0005, 6.5], [14.0034, 0.0, 8.5005], [12.0029, 2.0005, 8.5005], [14.0034, 6.0015, 6.5], [14.0034, 4.001, 8.5005], [12.0029, 6.0015, 8.5005], [14.0034, 10.0024, 6.5], [14.0034, 8.0019, 8.5005], [12.0029, 10.0024, 8.5005], [14.0034, 14.0034, 6.5], [14.0034, 12.0029, 8.5005], [12.0029, 14.0034, 8.5005], [0.0102, -0.002, 10.5182], [0.0052, 3.9869, 10.5339], [14.0931, 1.9051, 14.9068], [-0.0038, 7.988, 10.5282], [13.9375, 5.8946, 14.8599], [0.0246, 11.9785, 10.4872], [14.0484, 9.9381, 14.8051], [4.008, -0.0095, 10.535], [2.0599, 13.9407, 14.8497], [3.9976, 3.9935, 10.5223], [1.9285, 1.8976, 14.8702], [4.0011, 8.0036, 10.5235], [2.017, 5.9837, 14.8583], [4.014, 12.0033, 10.5295], [1.9419, 10.0393, 14.8498], [7.9841, -0.0135, 10.5053], [6.0632, 14.0343, 14.8615], [7.9753, 4.0231, 10.5157], [6.0433, 1.9737, 14.8587], [8.0115, 8.0063, 10.523], [5.9429, 6.0612, 14.8551], [8.0211, 12.0032, 10.5414], [6.0416, 9.9915, 14.8621], [12.0035, -0.01, 10.4714], [10.125, 14.0332, 14.8679], [12.0073, 4.0239, 10.4937], [9.5998, 2.3045, 15.4771], [12.0065, 7.9902, 10.5375], [10.0427, 5.9232, 14.858], [11.9964, 11.9969, 10.5153], [10.1081, 10.0703, 14.8755], [14.307, 12.7182, 16.536], [1.9976, 1.9837, 10.5786], [1.9637, -0.0445, 12.6351], [-0.0151, 1.9224, 12.6473], [4.0133, -0.0169, 14.4205], [1.998, 5.9879, 10.5643], [1.9939, 3.9691, 12.5914], [-0.0105, 5.9629, 12.5938], [3.9923, 3.9698, 14.4267], [2.0009, 9.9993, 10.5717], [1.9969, 7.9905, 12.5749], [0.0022, 9.9999, 12.5955], [3.9742, 8.0381, 14.4149], [2.0135, 13.9881, 10.5739], [1.9895, 11.99, 12.6133], [0.0006, 13.9729, 12.488], [4.036, 11.9755, 14.42], [6.0046, 1.9903, 10.5756], [6.046, -0.0023, 12.626], [3.9911, 1.9815, 12.5956], [8.1836, 0.0655, 14.4603], [5.9905, 6.0139, 10.569], [5.9702, 4.0073, 12.5619], [3.9854, 6.0005, 12.5961], [7.9139, 4.0805, 14.3975], [6.0203, 10.0075, 10.5663], [6.0101, 8.0197, 12.5981], [4.01, 10.0042, 12.5686], [8.0438, 8.0002, 14.4313], [6.0188, 14.0049, 10.5774], [6.0386, 12.007, 12.6047], [4.0211, 13.9868, 12.5927], [8.0479, 12.0151, 14.4379], [9.9497, 2.0339, 10.5173], [9.9998, 0.0249, 12.4601], [7.9873, 2.0209, 12.5923], [11.5829, 0.5587, 14.5524], [10.0084, 5.9913, 10.5795], [9.9733, 3.9959, 12.5916], [7.9959, 6.026, 12.5651], [11.9089, 3.681, 14.4701], [10.0199, 10.0103, 10.5838], [10.0159, 8.0003, 12.5879], [8.0436, 10.0126, 12.602], [12.0114, 7.9747, 14.4129], [10.005, 13.9857, 10.575], [10.1038, 12.0326, 12.6766], [8.0492, 14.0305, 12.6286], [12.3001, 12.1501, 14.5369], [14.0314, 2.0059, 10.5477], [13.9428, 0.0209, 12.5555], [11.9842, 2.0084, 12.3745], [-0.1238, -0.2639, 14.5027], [13.9955, 5.9776, 10.5775], [13.9741, 3.9459, 12.6349], [11.9961, 5.922, 12.6426], [0.009, 3.9705, 14.4312], [14.0084, 9.9861, 10.5659], [14.0078, 7.9692, 12.5815], [12.038, 10.0386, 12.6368], [0.0026, 7.9542, 14.4124], [13.9953, 14.0101, 10.5384], [14.0232, 11.9954, 12.4739], [12.006, 14.0692, 12.5687], [-0.1125, 12.0904, 14.4174], [13.4005, 14.6718, 14.8473]]}}}}, "in a cell of 80 sites, which isn't used": {"effective formation energy, eV": {"r²SCAN": 0.26, "PBEsol": 0.22, "RPBE": 0.24}, "migration barrier, eV": {"in any direction": {"r²SCAN": 0.75, "PBEsol": 0.71, "RPBE": 0.67}}}, "for reference, copper's adatom on (111), calculated alike": {"migration barrier, eV": {"r²SCAN": 0.05, "PBEsol": 0.05, "RPBE": 0.05}, "activation energy, with its formation, eV": {"r²SCAN": 0.94, "PBEsol": 0.99, "RPBE": 0.75}}, "doubts": ["Some of these results are doubtful; see the notes after them."], "notes_on_the_results": {"doubts": ["From r²SCAN with 80 sites to r²SCAN with the 160 that are used, its barrier in any direction goes from 0.75 to 0.31 eV. That may come from the cell, or from a form or route that one search missed.", "In r²SCAN the Al vacancy on (100) forms for under 0.15 eV, so in equilibrium this face wouldn't stay in this form."]}, "run_times": ["r²SCAN relaxation of the crystal, and its stresses in each functional, in the DFT code (4 atoms): 23 s on 16 vCPUs (AMD EPYC).", "r²SCAN relaxation of the clean face in the DFT code (10 atoms): 5 s on 16 vCPUs (Intel Xeon 6975P-C).", "r²SCAN relaxation, 12 runs (80 to 161 atoms): 8 to 12 s each on one H100.", "r²SCAN single point, with a search for lower electronic states, in the DFT code, 7 runs (80 to 161 atoms): 13 to 38 s each on one H100.", "PBEsol single point, with a search for lower electronic states, in the DFT code, 9 runs (80 to 161 atoms): 12 to 18 s each on one H100.", "RPBE single point, with a search for lower electronic states, in the DFT code, 8 runs (80 to 161 atoms): 12 to 26 s each on one H100.", "r²SCAN vibrations in the DFT code, 2 runs (80 to 160 atoms): 14 to 22 s each on one H100.", "search for forms and paths on a learned potential, 3 runs (81 to 161 atoms): 229 to 1,213 s each on 16 vCPUs (AMD EPYC).", "r²SCAN single points on proposed structures in the DFT code, 4 runs (81 to 161 atoms): 8 to 16 s each on one H100.", "r²SCAN climbing-image elastic band in the DFT code, 12 runs (81 to 161 atoms): 17 to 38 s each on one H100.", "r²SCAN single point, with a search for lower electronic states, in the DFT code, 5 runs (81 atoms): 86 to 225 s each on 16 vCPUs (AMD EPYC, Intel Xeon).", "PBEsol single point, with a search for lower electronic states, in the DFT code, 3 runs (81 atoms): 63 to 173 s each on 16 vCPUs (AMD EPYC, Intel Xeon).", "RPBE single point, with a search for lower electronic states, in the DFT code, 4 runs (81 atoms): 52 to 137 s each on 16 vCPUs (AMD EPYC, Intel Xeon).", "r²SCAN vibrations, for some of the atoms, in the DFT code, 14 runs (81 to 161 atoms): 47 to 107 s each on one H100.", "r²SCAN single points on proposed structures in the DFT code, 3 runs (161 atoms): 55 to 169 s each on 16 vCPUs (AMD EPYC, Intel Xeon).", "r²SCAN vibrations, for some of the atoms, in the DFT code, 3 runs (161 atoms): 1,787 to 5,242 s each on 16 vCPUs (AMD EPYC, Intel Xeon)."]}